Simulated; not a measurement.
{"step": "O2* → 2 O*", "covered_by": "acac*, 2 in the cell, or 1.3 a nm²", "abbreviations": {"acac": "acetylacetonate, C5H7O2"}, "face": "Rh(111)", "about": "Part of a network of reactions for the thermal atomic layer deposition of Rh on itself. The slab was cut from the crystal at rev-vdW-DF2's lattice (a = 3.811 Å), and is 6.6 Å thick, with its lowest 50% of atoms held. In rev-vdW-DF2's tests of this slab with Cl, CO and an adatom, a finer k-mesh than the energies' moved an energy of adsorption by up to 0.01 eV (0.6%), a wider cell (where the site was the same) by 0.04 eV (2.1%), and more held layers by 0.06 eV (3.0%), where the percentages are of those energies' mean size. The clean slab has no moment in rev-vdW-DF2, but r²SCAN+rVV10 has a magnetic state that is 3 meV an atom lower, which isn't used.", "method": "Plane-wave PAW DFT in our DFT code. rev-vdW-DF2 made the structures and vibrations, from starts that learned potentials proposed, and r²SCAN+rVV10, optB88-vdW and RPBE are single points on those structures. optB88-vdW is close kin to rev-vdW-DF2, so their agreement shows little. RPBE has no dispersion, so it binds large fragments too weakly, to the slab and to each other. A star marks what is adsorbed. Energies are electronic, with no zero-point energy unless they say so. PET-MAD ran with D3 dispersion. The slab is Rh100, with its lowest 50 atoms held, in a cell of 1.57 nm² by 25 Å, with a dipole correction. Its k-mesh is 2×2 shifted for structures and 3×3 for energies, which are extrapolated from a Gaussian smearing of 0.2 eV. Each energy had a search for lower electronic states. rev-vdW-DF2's also tested for a magnet, and the other methods have spin only where it found one. In a bond or a structure the slab's atoms are marked (s) and the layer's (l), and z is from the slab's highest atom under the layer alone. Atoms count as bonded within 1.22 times the sum of their covalent radii plus 0.1 Å, and hollows of different stacking aren't told apart. Wavenumbers are with the slab held still, so by the reduced mass the stretch of a bond to one of its atoms is too low, by up to about half where that atom is much the lighter. The layer is held still too, so the stretch of a heavy atom's bond to one of its light atoms can be several times too low. The layer's copies are spectators, and whatever the equation names is added to them. Every structure has that same count, which stay whole on the slab but are arranged anew, and its energy is taken against the layer alone, as its own search arranged it, which needn't be the lowest way. What is added can squeeze the spectators into the rest of a small cell, which can cost more than on a wide face at this coverage. Only a metal atom that is added, bare or in a complex, may bond to spectators, and not if one of its ligands is their like. Any other bond to one counts as another species, and so as another step. Whether such a layer would form, or last at a process's temperature, isn't tested here. Each reactant and product is at its lowest found, in a cell of its own with the whole layer. But O2* was sought by landing the free molecule, so a lower form may lie behind a barrier. A path may pass through such a form, and the values still count from the given one.", "the_layer_alone_in_rev-vdW-DF2": {"copies_by_their_bonds": {"C to 1 Rh (×3); O to 1 Rh; O to 2 Rh": 2}}, "search": "The learned potential PET-MAD began 18 scans and 40 guesses with the bonds half made, tried tops in 112 further arrangements of the spectators, and refined the lowest. DFT tried 3 of its lowest paths, and a lower one may exist. Moves between sites, of the spectators too, are taken to be faster than the step.", "known_errors": ["Against 15 barriers of small molecules on Ru, Rh, Ir and NiAl, derived from measurements (three are those of functionals that match molecular beams, one of them RPBE), the mean absolute error was 0.41 eV (46% of the mean size) in rev-vdW-DF2, 0.50 (55%) in r²SCAN+rVV10, 0.35 (39%) in optB88-vdW and 0.16 (18%) in RPBE. On average rev-vdW-DF2 put the 7 from the gas 0.56 eV (77%) too low, the 5 splittings on the surface 0.29 eV (31%) too low and the 3 recombinations 0.28 eV (22%) too high. In rev-vdW-DF2, 29 differences between them of over 0.2 eV (0.87 on average) were 58% off, and 86% had the right sign. So rev-vdW-DF2 missed our pass mark (0.2 eV and 25%, with differences under 50% off and 85% right in sign). RPBE met it. Trends between faces are barely tested. No measured case had a halogen, a precursor or a large ligand, or was on Mo or a silicide.", "That check is of clean faces. Among spectators only two values were checked, water's binding among O on Ru and CO's barrier to burning among O on Rh (with 0.44 of a layer, against the measured 0.5), and the mean absolute error was 0.18 eV (20% of the mean size) in rev-vdW-DF2, 0.33 (37%) in r²SCAN+rVV10, 0.18 (21%) in optB88-vdW and 0.27 (30%) in RPBE. These are too few for a pass.", "A lower arrangement may exist. A fragment that is no step's reactant has seldom had such a start.", "Of 161 random states and tops on covered faces, a search twice as long from another seed found one lower by over 0.1 eV for 29 (18%), by 1.12 eV at most, and only a higher one for 25. It found one for 1 of the 2 that had none.", "In 14 random cases with no spin in the narrower cells, VASP's r²SCAN+rVV10 gave the saddles' heights over their two ends within 0.008 eV of this program's on average (1.0% of their mean size), and 0.04 eV at worst."], "outcome": "The top is a saddle that was converged on DFT's forces, with a negative curvature along its mode. DFT relaxations from its two sides gave the structures before and after it. Those could stop at 0.05 eV/Å, so either may be a shelf and no true minimum.", "top_above_the_reactants_eV": {"covered": {"rev-vdW-DF2": 0.05, "r²SCAN+rVV10": 0.12, "optB88-vdW": 0.04, "RPBE": 0.09, "range": "0.08 eV, of values near zero (0.08 eV without RPBE)"}}, "top_above_the_free_molecule_eV": {"covered": {"rev-vdW-DF2": -1.73, "r²SCAN+rVV10": -1.67, "optB88-vdW": -1.78, "RPBE": -0.85, "range": "0.93 eV, 62% of their mean size (0.11 eV without RPBE)", "signs": "agree"}, "clean": {"rev-vdW-DF2": -1.61, "r²SCAN+rVV10": -1.56, "optB88-vdW": -1.66, "RPBE": -0.81}}, "top_above_the_products_eV": {"covered": {"rev-vdW-DF2": 2.7, "r²SCAN+rVV10": 2.95, "optB88-vdW": 2.69, "RPBE": 2.59, "range": "0.36 eV, 13% of their mean size (0.26 eV without RPBE)"}, "clean": {"rev-vdW-DF2": 2.81, "r²SCAN+rVV10": 3.08, "optB88-vdW": 2.8, "RPBE": 2.69}}, "reaction_energy_eV": {"covered": {"rev-vdW-DF2": -2.65, "r²SCAN+rVV10": -2.82, "optB88-vdW": -2.65, "RPBE": -2.5, "range": "0.32 eV, 12% of their mean size (0.17 eV without RPBE)", "signs": "agree"}}, "rise_of_the_top_from_the_clean_face_eV": {"rev-vdW-DF2": -0.12, "r²SCAN+rVV10": -0.11, "optB88-vdW": -0.13, "RPBE": -0.04, "range": "0.09 eV, of values near zero (0.02 eV without RPBE)", "signs": "agree"}, "rates": {"about": "By transition-state theory, at kT/h over the highest in free energy of the top and the two sides, with no tunnelling, diffusion or count of equivalent paths. Where two fragments meet, a constant is per site, and is to be multiplied by both coverages. The adsorbate's atoms vibrate harmonically on a rigid slab, with imaginary modes and those under 50 cm⁻¹ raised to that, which understates the entropy of what is loosely bound. They leave out the layer's own vibrations and the entropy of its arrangements.", "°C": [200, 300, 400], "forward": {"rev-vdW-DF2_zero_point_change_to_the_top_eV": -0.03, "rev-vdW-DF2_prefactor_over_the_top_at_300_°C_per_s": "7.7e+12", "log10_rate_constant_per_s": {"rev-vdW-DF2": [12.7, 12.8, 12.8], "r²SCAN+rVV10": [11.8, 12.1, 12.2], "optB88-vdW": [12.7, 12.8, 12.8], "RPBE": [12.2, 12.4, 12.5], "range": [0.9, 0.7, 0.6], "range_without_RPBE": [0.9, 0.7, 0.6]}}, "backward": {"rev-vdW-DF2_zero_point_change_to_the_top_eV": -0.04, "rev-vdW-DF2_prefactor_over_the_top_at_300_°C_per_s": "1.8e+13", "log10_rate_constant_per_s": {"rev-vdW-DF2": [-15.1, -10.1, -6.6], "r²SCAN+rVV10": [-17.8, -12.3, -8.5], "optB88-vdW": [-15.0, -10.0, -6.5], "RPBE": [-13.9, -9.1, -5.8], "range": [3.9, 3.2, 2.7], "range_without_RPBE": [2.8, 2.3, 2.0]}}, "from_the_gas": {"about": "Of an ideal gas that is trapped at every collision, and then either leaves or takes this step, on 15 sites a nm². It assumes a free way to where the path begins, which may be a ready hole in the layer, so the real chance may be orders of magnitude lower.", "collisions_per_site_and_s_at_10_Pa": [14000.0, 13000.0, 12000.0], "log10_chance_per_collision_if_the_way_in_is_free": {"rev-vdW-DF2": [0.0, 0.0, 0.0], "r²SCAN+rVV10": [0.0, 0.0, 0.0], "optB88-vdW": [0.0, 0.0, 0.0], "RPBE": [0.0, 0.0, 0.0], "range": [0.0, 0.0, 0.0], "range_without_RPBE": [0.0, 0.0, 0.0]}}}, "in_rev-vdW-DF2": {"apart": {"O2*": "O to 1 Rh; O to 2 Rh", "O*": "O to 3 Rh"}, "along_the_path": {"before": {"eV_against_the_top_on_the_structures_mesh": -0.08, "parting_O1–O2_Å": 1.44, "bonded": "O to 1 Rh; O to 2 Rh"}, "top": {"eV_against_the_top_on_the_structures_mesh": 0.0, "parting_O1–O2_Å": 1.67, "bonded": "O to 1 Rh; O to 2 Rh"}, "after": {"eV_against_the_top_on_the_structures_mesh": -2.56, "parting_O1–O2_Å": 2.91, "bonded": "O to 3 Rh (×2)"}}, "at_the_top": {"bonds_to_the_slab_Å": {"O1–Rh(s)": [1.88], "O2–Rh(s)": [2.02, 2.03]}, "bader_charge_e": -0.93, "bader_charges_e": {"O1": -0.45, "O2": -0.48}, "work_function_eV": {"the_layer_alone": 4.63, "with_it": 4.77}, "wavenumbers_cm-1": "398i 145 245 279 473 538", "to_the_nearest_spectators_Å": ["O1–H(l) 2.30", "O2–O(l) 4.22"], "structure_Å": "O1 0.00 0.00 1.66; O2 -1.45 0.79 1.40; Rh(s) 0.52 -0.37 -0.10; Rh(s) -2.19 -0.32 -0.12; Rh(s) -0.88 1.98 -0.13; H(l) 1.72 -0.74 2.99; O(l) 0.24 4.62 1.88"}}, "notes": ["Some of the clean face's values are from a cell of another width."], "doubts": ["The barrier to getting through the layer from the gas has no estimate here, and may be what limits this step."], "run_times": ["a search for a fragment's layers with the learned potential PET-MAD (226 atoms): 5,466 s on 16 vCPUs (AMD EPYC).", "anneals by molecular dynamics, and relaxations with a learned potential, and not DFT (128 atoms): 128 s on one shared H100.", "relaxations with a learned potential, and not DFT (128 atoms): 2 s on one shared H100.", "rev-vdW-DF2 relaxation of a slab in our DFT code, 4 runs (128 atoms): 183 to 239 s each on 16 vCPUs (AMD EPYC).", "rev-vdW-DF2 single point on a slab in our DFT code, with a search for lower electronic states, 4 runs (128 to 130 atoms): 55 to 1,953 s each on 16 vCPUs (AMD EPYC, Intel Xeon).", "a search for a fragment's poses with the learned potential PET-MAD (102 atoms): 197 s on 16 vCPUs (AMD EPYC).", "a search for a step's saddles with the learned potential PET-MAD, 2 runs (102 to 130 atoms): 371 to 2,053 s each on 16 vCPUs (AMD EPYC).", "a search for a fragment's poses among spectators with the learned potential PET-MAD (130 atoms): 291 s on 16 vCPUs (AMD EPYC).", "rev-vdW-DF2 search for a saddle and its ends in our DFT code, with the learned potential PET-MAD choosing the steps (130 atoms): 2,234 s on 16 vCPUs (AMD EPYC).", "r²SCAN+rVV10 single point on a slab in our DFT code, with a search for lower electronic states, 2 runs (128 to 130 atoms): 434 to 510 s each on 16 vCPUs (AMD EPYC).", "optB88-vdW single point on a slab in our DFT code, with a search for lower electronic states, 2 runs (128 to 130 atoms): 114 to 136 s each on 16 vCPUs (AMD EPYC).", "RPBE single point on a slab in our DFT code, with a search for lower electronic states, 2 runs (128 to 130 atoms): 96 to 242 s each on 16 vCPUs (AMD EPYC, Intel Xeon).", "rev-vdW-DF2 force constants of an adsorbate by finite differences in our DFT code (130 atoms): 463 s on 16 vCPUs (AMD EPYC)."]}